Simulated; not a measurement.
{"material": "amorphous Sc₀.₈Ti₀.₂O₁.₆ on InP", "family": "amorphous insulators on silicon, germanium and other cubic channels", "design": {"channel": "InP", "host": "Sc", "guest": "Ti", "share": 0.2, "nitrogen": 0}, "what": "one periodic stack of amorphous Sc₀.₈Ti₀.₂O₁.₆ and InP(001), with two interfaces", "formula": "In48Sc44Ti11O100P40", "method": "A stack is periodic, with two abrupt interfaces on InP(001), and has no native oxide, interlayer, hydrogen or fixed charge. Both of the channel's faces end in In. The insulator has just enough extra anions to take the electrons of the faces' cut bonds. The insulator was melted and quenched between the faces by the learned potential PET-MAD, with every mass set to 25 u, under restraints that keep the channel whole, its back bonds free of anions, the anions apart and the film unpolarised. Then r²SCAN relaxed it for up to about eight steps at one k-point, with the channel's inner planes held, and lined up the two sides by the potentials at their atoms. The insulator's edges are medians over 6 cells of the glass alone, which PET-MAD quenched and r²SCAN relaxed. They are from PBE0 with 1/ε∞ of exact exchange, in one snapshot of PET-MAD's zero-point and 300 K vibrations. The channel's edges are HSE06's at r²SCAN's lattice, with the valence edge raised as spin–orbit coupling raises r²SCAN's. The code is our DFT code, but for the channel's lattice and spin–orbit shift and the glass's ε∞, which are VASP's.", "check_against_measurements": {"summary": "This method failed its check, against internal photoemission from one group on 12 channels and photoemission from seven groups on silicon. Between channels, a change in the insulator's conduction edge over the channel's valence edge was 0.68 eV off (root mean square), where 0.5 was allowed and predicting no change gives 0.70. A change of insulator was 0.69 eV off for electrons, against 0.64, and 0.87 for holes, against 0.92. Without silica, both were about twice as far off as predicting no change. Against internal photoemission, the conduction edges of insulators other than silica lay 0.5 eV too low on silicon, on average, and 0.5 eV too high on germanium. Barriers for holes were 0.7 eV too high on average, and Al₂O₃'s and HfO₂'s on silicon 0.9 to 2.3 eV too high. Nine of the alloy channels weren't compared, SiGe among them. The channel's gap, which the barrier for electrons subtracts, is unchecked, as are the density, the permittivity and the bonds.", "properties": {}}, "caveats": ["The potential feels no long-range field, and it sets where the ions near the interface end up, and so the interface's dipole. Melting eight pairs again in r²SCAN moved their mean barriers by up to 0.7 eV, and the standard errors leave that out.", "A stack has a gap if r²SCAN gives it over 0.3 eV at its one k-point. The others are averaged in, and the mean is unsound if they are the majority.", "By our own rule, a cell is partly crystallised if its cations' strongest Bragg peak is over half a perfect crystal's. Glassy ones have 0.15 to 0.4 of it, and some lie between.", "The hybrid's gaps of these glasses can miss those of real films by about 2 eV either way. Silica's is 9.9 eV against a measured 8.9 (Afanas'ev and Stesmans, 2000)."], "this_stack": {"electron_barrier_ev": 2.285, "hole_barrier_ev": 1.923, "r2scan_gap_at_one_k_point_ev": 1.724}, "mean_of_all_stacks": {"electron_barrier_ev": 2.219, "hole_barrier_ev": 1.988, "percent_with_a_gap": 100.0}, "partly_crystallised": false, "strongest_bragg_peak_of_the_cations": 0.225, "mean_atom_of_the_channel_faces": {"bonds_to_insulator_anions": 2.312, "bonds_to_insulator_cations": 0.25, "bonds_along_the_face": 0.0, "share_with_under_four_bonds": 0.0}, "largest_force_left_ev_angstrom": 0.041, "quench_ps": 13.8, "structure_from_learned_potential": {"lattice_angstrom": [[11.81, 0.0, 0.0], [0.0, 11.81, 0.0], [0.0, 0.0, 32.416]], "sites_fractional": [["In", 0.003, 0.0139, 0.4554], ["In", 0.3107, 0.2393, 0.4774], ["In", 0.0353, 0.4902, 0.4526], ["In", 0.2264, 0.7367, 0.453], ["In", 0.5214, 0.0007, 0.4482], ["In", 0.7264, 0.2444, 0.4526], ["In", 0.4939, 0.5137, 0.4667], ["In", 0.8198, 0.7631, 0.4493], ["P", 0.1575, 0.3517, 0.4157], ["P", 0.3871, 0.1304, 0.4123], ["P", 0.1275, 0.886, 0.4103], ["P", 0.3759, 0.6267, 0.4135], ["P", 0.6192, 0.3935, 0.4144], ["P", 0.8758, 0.1362, 0.4098], ["P", 0.646, 0.8566, 0.4115], ["P", 0.9028, 0.6117, 0.4053], ["In", 0.0101, 0.2569, 0.3663], ["In", 0.2563, 0.0075, 0.365], ["In", 0.0084, 0.7572, 0.3621], ["In", 0.2521, 0.496, 0.3667], ["In", 0.5046, 0.2585, 0.365], ["In", 0.7543, 0.0025, 0.365], ["In", 0.5021, 0.7477, 0.3656], ["In", 0.7528, 0.5025, 0.3647], ["P", 0.125, 0.125, 0.3188], ["P", 0.375, 0.375, 0.3188], ["P", 0.125, 0.625, 0.3188], ["P", 0.375, 0.875, 0.3188], ["P", 0.625, 0.125, 0.3188], ["P", 0.875, 0.375, 0.3188], ["P", 0.625, 0.625, 0.3188], ["P", 0.875, 0.875, 0.3188], ["In", 0.0, 0.0, 0.2732], ["In", 0.25, 0.25, 0.2732], ["In", 0.0, 0.5, 0.2732], ["In", 0.25, 0.75, 0.2732], ["In", 0.5, 0.0, 0.2732], ["In", 0.75, 0.25, 0.2732], ["In", 0.5, 0.5, 0.2732], ["In", 0.75, 0.75, 0.2732], ["P", 0.125, 0.375, 0.2277], ["P", 0.375, 0.125, 0.2277], ["P", 0.125, 0.875, 0.2277], ["P", 0.375, 0.625, 0.2277], ["P", 0.625, 0.375, 0.2277], ["P", 0.875, 0.125, 0.2277], ["P", 0.625, 0.875, 0.2277], ["P", 0.875, 0.625, 0.2277], ["In", 0.0, 0.25, 0.1822], ["In", 0.25, 0.0, 0.1822], ["In", 0.0, 0.75, 0.1822], ["In", 0.25, 0.5, 0.1822], ["In", 0.5, 0.25, 0.1822], ["In", 0.75, 0.0, 0.1822], ["In", 0.5, 0.75, 0.1822], ["In", 0.75, 0.5, 0.1822], ["P", 0.125, 0.125, 0.1366], ["P", 0.375, 0.375, 0.1366], ["P", 0.125, 0.625, 0.1366], ["P", 0.375, 0.875, 0.1366], ["P", 0.625, 0.125, 0.1366], ["P", 0.875, 0.375, 0.1366], ["P", 0.625, 0.625, 0.1366], ["P", 0.875, 0.875, 0.1366], ["In", 0.9949, 0.0062, 0.087], ["In", 0.2483, 0.2519, 0.0898], ["In", 0.9988, 0.5043, 0.0903], ["In", 0.2383, 0.7569, 0.09], ["In", 0.5019, 0.9972, 0.0921], ["In", 0.7474, 0.2548, 0.0877], ["In", 0.5071, 0.4953, 0.0924], ["In", 0.7416, 0.7566, 0.0904], ["P", 0.1384, 0.3922, 0.0431], ["P", 0.3778, 0.1201, 0.0466], ["P", 0.1133, 0.8732, 0.0369], ["P", 0.3749, 0.6255, 0.0525], ["P", 0.6292, 0.3893, 0.0407], ["P", 0.8676, 0.1293, 0.0377], ["P", 0.6112, 0.8739, 0.0427], ["P", 0.8547, 0.6153, 0.0472], ["In", 0.9898, 0.2854, 0.0033], ["In", 0.2735, 0.983, 0.9987], ["In", 0.9375, 0.7651, 0.0013], ["In", 0.3144, 0.4855, 0.9974], ["In", 0.5059, 0.2479, 0.0025], ["In", 0.7062, 0.0146, 0.9914], ["In", 0.4776, 0.7305, 0.9965], ["In", 0.7521, 0.515, 0.9803], ["O", 0.679, 0.5367, 0.6403], ["O", 0.6556, 0.0907, 0.4723], ["O", 0.397, 0.328, 0.8177], ["O", 0.7949, 0.6775, 0.804], ["O", 0.966, 0.4949, 0.5805], ["O", 0.7007, 0.803, 0.6629], ["Sc", 0.9332, 0.2401, 0.5266], ["O", 0.8532, 0.1049, 0.5623], ["O", 0.4087, 0.4929, 0.6777], ["Ti", 0.0669, 0.5822, 0.6863], ["O", 0.0936, 0.2944, 0.9438], ["O", 0.6595, 0.9089, 0.826], ["O", 0.8272, 0.8836, 0.9721], ["O", 0.4056, 0.3857, 0.4969], ["O", 0.4926, 0.0303, 0.8839], ["O", 0.4091, 0.5836, 0.9571], ["O", 0.5246, 0.4183, 0.5731], ["Sc", 0.1759, 0.6662, 0.5434], ["O", 0.722, 0.8925, 0.5371], ["Ti", 0.6986, 0.6466, 0.6809], ["O", 0.9157, 0.8828, 0.4833], ["O", 0.0341, 0.7413, 0.5675], ["O", 0.2959, 0.4471, 0.7431], ["Ti", 0.6767, 0.7345, 0.8326], ["O", 0.3364, 0.8665, 0.8229], ["O", 0.6625, 0.5834, 0.8609], ["Sc", 0.0834, 0.1171, 0.7811], ["O", 0.568, 0.6547, 0.7109], ["O", 0.1246, 0.6155, 0.4845], ["O", 0.7467, 0.1246, 0.8809], ["Sc", 0.2806, 0.3735, 0.6824], ["Sc", 0.8489, 0.0669, 0.6225], ["Sc", 0.4604, 0.8899, 0.9153], ["Sc", 0.5183, 0.4331, 0.6387], ["O", 0.1327, 0.2998, 0.6607], ["O", 0.6304, 0.1291, 0.7185], ["O", 0.876, 0.4693, 0.7877], ["O", 0.1541, 0.7102, 0.7265], ["O", 0.8259, 0.3038, 0.7203], ["Sc", 0.2175, 0.5846, 0.768], ["Sc", 0.9275, 0.6257, 0.6157], ["Sc", 0.8834, 0.8529, 0.6802], ["O", 0.6127, 0.3646, 0.6954], ["O", 0.7967, 0.6955, 0.5834], ["Sc", 0.7192, 0.4015, 0.7583], ["O", 0.2588, 0.5977, 0.8274], ["O", 0.7589, 0.5366, 0.721], ["O", 0.7621, 0.1152, 0.7861], ["Ti", 0.2432, 0.244, 0.9392], ["O", 0.2609, 0.725, 0.5981], ["O", 0.6237, 0.9134, 0.9394], ["O", 0.1309, 0.2554, 0.742], ["O", 0.4791, 0.7433, 0.8859], ["O", 0.4773, 0.8539, 0.6741], ["O", 0.3509, 0.3217, 0.9736], ["Sc", 0.8149, 0.501, 0.846], ["Sc", 0.6024, 0.5872, 0.5714], ["O", 0.3913, 0.2598, 0.7154], ["O", 0.4406, 0.5137, 0.8646], ["Sc", 0.0251, 0.3752, 0.7777], ["O", 0.9371, 0.4017, 0.4953], ["O", 0.468, 0.9071, 0.4988], ["O", 0.5626, 0.4565, 0.7745], ["O", 0.0454, 0.2549, 0.5709], ["Ti", 0.3587, 0.3917, 0.5588], ["O", 0.2206, 0.0827, 0.6859], ["O", 0.1497, 0.9514, 0.7709], ["O", 0.9446, 0.8043, 0.7419], ["Sc", 0.5816, 0.8009, 0.5189], ["Sc", 0.6231, 0.9653, 0.6834], ["O", 0.9905, 0.0976, 0.7296], ["Sc", 0.5169, 0.0903, 0.6054], ["O", 0.8826, 0.8991, 0.6146], ["O", 0.0545, 0.8969, 0.6784], ["O", 0.2764, 0.2674, 0.5446], ["O", 0.6206, 0.6811, 0.9589], ["O", 0.193, 0.521, 0.6678], ["O", 0.2736, 0.5218, 0.5588], ["O", 0.9737, 0.2284, 0.8091], ["O", 0.2472, 0.1306, 0.8035], ["Ti", 0.3427, 0.9797, 0.6838], ["O", 0.2514, 0.097, 0.9499], ["Sc", 0.8823, 0.6238, 0.7537], ["Sc", 0.4203, 0.801, 0.6182], ["Sc", 0.783, 0.4024, 0.6709], ["O", 0.0603, 0.6916, 0.6464], ["O", 0.5673, 0.769, 0.5784], ["Sc", 0.6684, 0.9796, 0.8811], ["O", 0.846, 0.6742, 0.5041], ["O", 0.276, 0.8814, 0.6501], ["O", 0.9709, 0.1642, 0.6496], ["Sc", 0.3064, 0.566, 0.621], ["Ti", 0.5301, 0.2244, 0.6922], ["O", 0.342, 0.3872, 0.6173], ["O", 0.1702, 0.3924, 0.8075], ["O", 0.4228, 0.9542, 0.5858], ["Sc", 0.7096, 0.0737, 0.5316], ["O", 0.6331, 0.1697, 0.9659], ["Sc", 0.4872, 0.788, 0.738], ["O", 0.8013, 0.3143, 0.618], ["O", 0.5502, 0.7262, 0.8001], ["O", 0.8016, 0.0066, 0.6855], ["O", 0.0417, 0.1308, 0.5008], ["Ti", 0.088, 0.8482, 0.7313], ["O", 0.0437, 0.5347, 0.7435], ["O", 0.9551, 0.5149, 0.8769], ["Sc", 0.8133, 0.2165, 0.834], ["O", 0.3613, 0.9279, 0.7382], ["O", 0.4676, 0.0708, 0.668], ["Ti", 0.0903, 0.1669, 0.6887], ["Sc", 0.535, 0.5798, 0.9123], ["Sc", 0.2906, 0.4347, 0.8502], ["O", 0.2591, 0.788, 0.513], ["O", 0.7134, 0.3526, 0.8185], ["Sc", 0.8671, 0.5216, 0.5317], ["Sc", 0.1307, 0.8454, 0.6184], ["Sc", 0.4251, 0.1723, 0.8546], ["O", 0.7436, 0.8018, 0.8852], ["O", 0.761, 0.2551, 0.516], ["Sc", 0.4586, 0.5284, 0.7351], ["O", 0.3735, 0.6621, 0.7597], ["O", 0.5502, 0.2716, 0.8744], ["Sc", 0.3991, 0.7013, 0.8308], ["Sc", 0.677, 0.2727, 0.9149], ["O", 0.6427, 0.4406, 0.9354], ["O", 0.8454, 0.6653, 0.954], ["O", 0.3806, 0.8659, 0.9693], ["O", 0.457, 0.0733, 0.8003], ["O", 0.2765, 0.077, 0.5059], ["Sc", 0.8206, 0.1348, 0.7282], ["O", 0.5386, 0.2531, 0.6347], ["O", 0.8625, 0.6787, 0.683], ["Sc", 0.6156, 0.0221, 0.7827], ["O", 0.5901, 0.1653, 0.5582], ["O", 0.1706, 0.9748, 0.5742], ["O", 0.7206, 0.4731, 0.5507], ["Sc", 0.5504, 0.4103, 0.8336], ["O", 0.4659, 0.6091, 0.6134], ["Sc", 0.7131, 0.8423, 0.6015], ["Sc", 0.3183, 0.9374, 0.5358], ["Sc", 0.1563, 0.1305, 0.5493], ["Ti", 0.7394, 0.7775, 0.9398], ["Ti", 0.3158, 0.9831, 0.7901], ["Sc", 0.6767, 0.3167, 0.5696], ["Sc", 0.9607, 0.3907, 0.9139], ["Sc", 0.9949, 0.335, 0.6208], ["O", 0.6645, 0.0097, 0.6183], ["O", 0.8884, 0.3992, 0.97], ["O", 0.2913, 0.2755, 0.8876], ["O", 0.611, 0.9035, 0.7405], ["O", 0.5594, 0.6298, 0.5101], ["O", 0.9537, 0.4814, 0.6615], ["Sc", 0.893, 0.8049, 0.5405], ["O", 0.8264, 0.3314, 0.8855], ["Sc", 0.2897, 0.2872, 0.7716]]}, "structure_after_r2scan": {"lattice_angstrom": [[11.81, 0.0, 0.0], [0.0, 11.81, 0.0], [0.0, 0.0, 32.416]], "sites_fractional": [["In", 0.9953, 0.0112, 0.4565], ["In", 0.2982, 0.2375, 0.4765], ["In", 0.028, 0.4878, 0.4538], ["In", 0.2226, 0.7337, 0.4528], ["In", 0.5162, 0.9983, 0.447], ["In", 0.723, 0.2421, 0.4521], ["In", 0.4871, 0.5088, 0.4668], ["In", 0.8146, 0.7622, 0.4507], ["P", 0.1523, 0.3505, 0.4164], ["P", 0.3823, 0.1305, 0.4122], ["P", 0.1237, 0.8859, 0.4112], ["P", 0.3726, 0.6248, 0.4132], ["P", 0.6163, 0.3929, 0.4144], ["P", 0.8724, 0.1344, 0.4095], ["P", 0.6428, 0.8544, 0.4113], ["P", 0.8994, 0.6121, 0.406], ["In", 0.0079, 0.2548, 0.3664], ["In", 0.2544, 0.0058, 0.3654], ["In", 0.0068, 0.7558, 0.3627], ["In", 0.2494, 0.4938, 0.3671], ["In", 0.5032, 0.2568, 0.3654], ["In", 0.7516, 0.0, 0.3653], ["In", 0.5003, 0.746, 0.3655], ["In", 0.7514, 0.502, 0.365], ["P", 0.125, 0.125, 0.3188], ["P", 0.375, 0.375, 0.3188], ["P", 0.125, 0.625, 0.3188], ["P", 0.375, 0.875, 0.3188], ["P", 0.625, 0.125, 0.3188], ["P", 0.875, 0.375, 0.3188], ["P", 0.625, 0.625, 0.3188], ["P", 0.875, 0.875, 0.3188], ["In", 0.0, 0.0, 0.2732], ["In", 0.25, 0.25, 0.2732], ["In", 0.0, 0.5, 0.2732], ["In", 0.25, 0.75, 0.2732], ["In", 0.5, 0.0, 0.2732], ["In", 0.75, 0.25, 0.2732], ["In", 0.5, 0.5, 0.2732], ["In", 0.75, 0.75, 0.2732], ["P", 0.125, 0.375, 0.2277], ["P", 0.375, 0.125, 0.2277], ["P", 0.125, 0.875, 0.2277], ["P", 0.375, 0.625, 0.2277], ["P", 0.625, 0.375, 0.2277], ["P", 0.875, 0.125, 0.2277], ["P", 0.625, 0.875, 0.2277], ["P", 0.875, 0.625, 0.2277], ["In", 0.0, 0.25, 0.1822], ["In", 0.25, 0.0, 0.1822], ["In", 0.0, 0.75, 0.1822], ["In", 0.25, 0.5, 0.1822], ["In", 0.5, 0.25, 0.1822], ["In", 0.75, 0.0, 0.1822], ["In", 0.5, 0.75, 0.1822], ["In", 0.75, 0.5, 0.1822], ["P", 0.125, 0.125, 0.1366], ["P", 0.375, 0.375, 0.1366], ["P", 0.125, 0.625, 0.1366], ["P", 0.375, 0.875, 0.1366], ["P", 0.625, 0.125, 0.1366], ["P", 0.875, 0.375, 0.1366], ["P", 0.625, 0.625, 0.1366], ["P", 0.875, 0.875, 0.1366], ["In", 0.992, 0.0064, 0.0867], ["In", 0.2462, 0.2531, 0.0901], ["In", 0.9967, 0.5066, 0.0904], ["In", 0.2358, 0.7585, 0.0901], ["In", 0.5013, 0.9971, 0.092], ["In", 0.7458, 0.2546, 0.0873], ["In", 0.5058, 0.4965, 0.0922], ["In", 0.7412, 0.7564, 0.0901], ["P", 0.1332, 0.3917, 0.0432], ["P", 0.3716, 0.1171, 0.0473], ["P", 0.1051, 0.8693, 0.0368], ["P", 0.3678, 0.6211, 0.0533], ["P", 0.6236, 0.3879, 0.0397], ["P", 0.8609, 0.1256, 0.037], ["P", 0.6048, 0.8686, 0.0427], ["P", 0.8488, 0.6109, 0.0467], ["In", 0.9815, 0.2844, 0.0045], ["In", 0.2651, 0.9791, 0.0001], ["In", 0.9244, 0.7613, 0.9997], ["In", 0.3041, 0.4814, 0.9982], ["In", 0.496, 0.245, 0.0033], ["In", 0.6942, 0.0084, 0.9908], ["In", 0.4681, 0.7237, 0.9966], ["In", 0.7402, 0.5099, 0.979], ["O", 0.6704, 0.5324, 0.6409], ["O", 0.6492, 0.0896, 0.471], ["O", 0.3743, 0.3188, 0.8173], ["O", 0.768, 0.6884, 0.7982], ["O", 0.9426, 0.4862, 0.5827], ["O", 0.6816, 0.7943, 0.6627], ["Sc", 0.9208, 0.239, 0.5278], ["O", 0.8367, 0.1028, 0.5633], ["O", 0.3882, 0.486, 0.677], ["Ti", 0.0514, 0.5804, 0.6865], ["O", 0.083, 0.288, 0.9458], ["O", 0.6339, 0.9024, 0.8259], ["O", 0.8141, 0.8783, 0.9707], ["O", 0.3958, 0.3824, 0.4965], ["O", 0.4723, 0.0221, 0.8847], ["O", 0.3966, 0.5776, 0.9573], ["O", 0.511, 0.4121, 0.5732], ["Sc", 0.1674, 0.6673, 0.5426], ["O", 0.7065, 0.889, 0.5377], ["Ti", 0.6764, 0.6395, 0.6829], ["O", 0.9034, 0.885, 0.485], ["O", 0.0329, 0.7563, 0.5637], ["O", 0.2732, 0.4378, 0.7417], ["Ti", 0.6554, 0.73, 0.8308], ["O", 0.313, 0.8588, 0.8236], ["O", 0.6479, 0.5787, 0.8598], ["Sc", 0.0605, 0.1084, 0.7822], ["O", 0.5444, 0.6449, 0.7116], ["O", 0.1186, 0.6147, 0.4839], ["O", 0.7268, 0.1153, 0.8816], ["Sc", 0.2608, 0.3665, 0.6809], ["Sc", 0.8274, 0.0619, 0.623], ["Sc", 0.4418, 0.882, 0.9159], ["Sc", 0.5007, 0.425, 0.6386], ["O", 0.1124, 0.2922, 0.6622], ["O", 0.6105, 0.1205, 0.7183], ["O", 0.8535, 0.4666, 0.7901], ["O", 0.1337, 0.6996, 0.7231], ["O", 0.8039, 0.2954, 0.7233], ["Sc", 0.1949, 0.5724, 0.7685], ["Sc", 0.8868, 0.6016, 0.6216], ["Sc", 0.8667, 0.8447, 0.6793], ["O", 0.5909, 0.3567, 0.6941], ["O", 0.7813, 0.6898, 0.5838], ["Sc", 0.7003, 0.3952, 0.7606], ["O", 0.2395, 0.5874, 0.8278], ["O", 0.7359, 0.5265, 0.7223], ["O", 0.7396, 0.106, 0.7868], ["Ti", 0.2323, 0.238, 0.9406], ["O", 0.2445, 0.7188, 0.5993], ["O", 0.6073, 0.906, 0.9394], ["O", 0.1057, 0.2465, 0.7434], ["O", 0.4589, 0.7352, 0.8863], ["O", 0.4564, 0.8452, 0.6743], ["O", 0.3399, 0.316, 0.9743], ["Sc", 0.7936, 0.4814, 0.8501], ["Sc", 0.5868, 0.5831, 0.5712], ["O", 0.37, 0.2529, 0.7149], ["O", 0.4219, 0.5031, 0.8653], ["Sc", 0.0018, 0.3689, 0.7777], ["O", 0.9269, 0.4016, 0.4962], ["O", 0.4598, 0.9115, 0.4987], ["O", 0.5408, 0.4443, 0.7745], ["O", 0.0309, 0.2497, 0.5728], ["Ti", 0.3461, 0.3889, 0.5577], ["O", 0.1991, 0.075, 0.6885], ["O", 0.1285, 0.9432, 0.7712], ["O", 0.9303, 0.7999, 0.7413], ["Sc", 0.5667, 0.7989, 0.5191], ["Sc", 0.6029, 0.9552, 0.6836], ["O", 0.9688, 0.0875, 0.7305], ["Sc", 0.5013, 0.0849, 0.6052], ["O", 0.8645, 0.8946, 0.6135], ["O", 0.0366, 0.8888, 0.6769], ["O", 0.2615, 0.2665, 0.5432], ["O", 0.6078, 0.6738, 0.9583], ["O", 0.1715, 0.5143, 0.6654], ["O", 0.2631, 0.5199, 0.5579], ["O", 0.9521, 0.2216, 0.8098], ["O", 0.2245, 0.1231, 0.8034], ["Ti", 0.3227, 0.9733, 0.6839], ["O", 0.2427, 0.0911, 0.9509], ["Sc", 0.8609, 0.618, 0.7533], ["Sc", 0.4022, 0.7975, 0.6177], ["Sc", 0.7624, 0.3926, 0.6731], ["O", 0.0245, 0.6814, 0.6445], ["O", 0.5503, 0.7639, 0.5785], ["Sc", 0.6473, 0.9711, 0.8808], ["O", 0.8364, 0.6741, 0.5053], ["O", 0.2576, 0.8807, 0.6483], ["O", 0.9473, 0.1595, 0.6516], ["Sc", 0.2915, 0.5594, 0.6206], ["Ti", 0.5086, 0.2158, 0.692], ["O", 0.3253, 0.3816, 0.6161], ["O", 0.1493, 0.3875, 0.8066], ["O", 0.4089, 0.9493, 0.5853], ["Sc", 0.6975, 0.0693, 0.5305], ["O", 0.6202, 0.1643, 0.9662], ["Sc", 0.4627, 0.7785, 0.7381], ["O", 0.7802, 0.3084, 0.6188], ["O", 0.5246, 0.7184, 0.8002], ["O", 0.7824, 0.9959, 0.6863], ["O", 0.0275, 0.1307, 0.5015], ["Ti", 0.0712, 0.8417, 0.7298], ["O", 0.0234, 0.5271, 0.7438], ["O", 0.9378, 0.5016, 0.8787], ["Sc", 0.7931, 0.2049, 0.8344], ["O", 0.3376, 0.9174, 0.7383], ["O", 0.4485, 0.0621, 0.6682], ["Ti", 0.0682, 0.1591, 0.6903], ["Sc", 0.5191, 0.5724, 0.9115], ["Sc", 0.2702, 0.4254, 0.8502], ["O", 0.2577, 0.7847, 0.5128], ["O", 0.6934, 0.3433, 0.8206], ["Sc", 0.853, 0.5209, 0.5321], ["Sc", 0.1122, 0.84, 0.6158], ["Sc", 0.4031, 0.1623, 0.8548], ["O", 0.726, 0.7962, 0.8841], ["O", 0.7494, 0.2525, 0.5158], ["Sc", 0.4363, 0.518, 0.7351], ["O", 0.3493, 0.6516, 0.7593], ["O", 0.5296, 0.2607, 0.8741], ["Sc", 0.3767, 0.6945, 0.8314], ["Sc", 0.6584, 0.2632, 0.9144], ["O", 0.6306, 0.4342, 0.9334], ["O", 0.8304, 0.6609, 0.9532], ["O", 0.3688, 0.8592, 0.9708], ["O", 0.4334, 0.0644, 0.8004], ["O", 0.261, 0.0765, 0.5044], ["Sc", 0.7989, 0.1249, 0.729], ["O", 0.5138, 0.2447, 0.6349], ["O", 0.8386, 0.6718, 0.6871], ["Sc", 0.5919, 0.0142, 0.7823], ["O", 0.5782, 0.1591, 0.5584], ["O", 0.1607, 0.9735, 0.5734], ["O", 0.7058, 0.4701, 0.5501], ["Sc", 0.5272, 0.3986, 0.8335], ["O", 0.4519, 0.6009, 0.6135], ["Sc", 0.6957, 0.8364, 0.6015], ["Sc", 0.3071, 0.9381, 0.5343], ["Sc", 0.1434, 0.1293, 0.5493], ["Ti", 0.724, 0.7722, 0.9385], ["Ti", 0.2919, 0.9742, 0.79], ["Sc", 0.6634, 0.3124, 0.5686], ["Sc", 0.9474, 0.3765, 0.9146], ["Sc", 0.9754, 0.3283, 0.6227], ["O", 0.6468, 0.0026, 0.6195], ["O", 0.8774, 0.3942, 0.9705], ["O", 0.2741, 0.2681, 0.8882], ["O", 0.5865, 0.8948, 0.7406], ["O", 0.5468, 0.6274, 0.5102], ["O", 0.9287, 0.4702, 0.6644], ["Sc", 0.8822, 0.8053, 0.5426], ["O", 0.8105, 0.3197, 0.8864], ["Sc", 0.2667, 0.2787, 0.771]]}, "definitions": "The barrier for holes is the channel's valence edge less the insulator's, and that for electrons is the insulator's conduction edge less the channel's. By our own rule, the glass's valence edge passes over one filled level for every 20 anions, which in oxides usually puts it 0.2 to 0.7 eV under the highest, and with nitrogen can put it further. Its conduction edge passes over up to as many empty levels that are spread over fewer than ten atoms.", "run_times": ["r²SCAN and HSE06 on the channel's crystal in our DFT code (8 atoms): 28 s on 16 vCPUs (AMD EPYC).", "melt, quench and vibrations of the glass with PET-MAD, 6 runs (104 atoms): 1,713 to 5,032 s each on 4 vCPUs (AMD EPYC).", "r²SCAN relaxation of the glass in our DFT code, 6 runs (104 atoms): 136 to 363 s each on 16 vCPUs (AMD EPYC).", "levels of the glass in our DFT code, once with HSE06 and twice with dielectric-dependent PBE0, 6 runs (104 atoms): 237 to 515 s each on 16 vCPUs (AMD EPYC, Intel Xeon).", "melt and quench of the insulator on the channel with PET-MAD, 10 runs (243 atoms): 676 to 1,397 s each on 16 vCPUs (AMD EPYC, Intel Xeon).", "r²SCAN relaxation of the stack in our DFT code, 10 runs (243 atoms): 240 to 429 s each on 16 vCPUs (AMD EPYC, Intel Xeon)."]}